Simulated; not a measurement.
{"series": "The ions of TiClX2, in the gas", "what_changes": "the ligand X", "about": "These values are gathered from the members' own records, and the series may have further members that aren't given here. A pair of members is compared in the methods that have both. The methods disagree on it if two put it in opposite orders, each by more than any stated margin, and it's otherwise too close to tell if one is within that margin. Signs are counted likewise. A percentage is null where the mean size is within the margin. Agreement between methods doesn't show that they're right.", "quantities": [{"quantity": "the vertical ionisation energy, in eV", "methods_and_checks": ["Single points in PySCF, in a triple-zeta basis with diffuse functions (quadruple zeta for CCSD(T)), on ωB97X-D3(BJ) structures, with a shared spin–orbit shift and, unless the value is vertical, zero-point energy. A member may never have been made. The check that follows covers only the members that are marked as within it. On 24 measured vertical ionisation energies of transition metals' compounds (d⁰ and d¹⁰ halides and oxides, metallocenes and two carbonyls), ωB97M-V is off by a mean of 0.22 eV (2.3%), which passes the limit of 5% that was set beforehand, as do its trends."], "members": [{"member": "TiCp2Cl (X = Cp)", "ωB97M-V": 6.93, "PBE0-D3(BJ)": 6.79, "r²SCAN-D4": 6.64, "B2GP-PLYP-D3(BJ)": 6.4}, {"member": "TiH2Cl (X = H)", "ωB97M-V": 9.11, "PBE0-D3(BJ)": 8.99, "r²SCAN-D4": 8.78, "B2GP-PLYP-D3(BJ)": 8.99, "CCSD(T)": 8.95}, {"member": "TiF2Cl (X = F)", "note": "It's within the check. CCSD(T) is unsure, since its triples move it by 0.72 eV for this value.", "ωB97M-V": 9.73, "PBE0-D3(BJ)": 9.59, "r²SCAN-D4": 9.21, "B2GP-PLYP-D3(BJ)": 9.46, "CCSD(T)": 9.54}, {"member": "TiClBr2 (X = Br)", "note": "It's within the check. ωB97M-V is 0.46 eV from CCSD(T) for this value, so the main value is unsure. CCSD(T) is unsure, since its triples move it by 0.89 eV for this value.", "ωB97M-V": 9.27, "PBE0-D3(BJ)": 9.0, "r²SCAN-D4": 8.64, "B2GP-PLYP-D3(BJ)": 8.61, "CCSD(T)": 8.81}, {"member": "TiCl(NH2)2 (X = NH2, amido)", "note": "CCSD(T) is unsure, since its triples move it by 0.63 eV for this value.", "ωB97M-V": 7.58, "PBE0-D3(BJ)": 7.43, "r²SCAN-D4": 7.14, "B2GP-PLYP-D3(BJ)": 7.19, "CCSD(T)": 7.3}, {"member": "TiCl(NMe2)2 (X = NMe2, dimethylamido)", "ωB97M-V": 6.86, "PBE0-D3(BJ)": 6.66, "r²SCAN-D4": 6.39, "B2GP-PLYP-D3(BJ)": 6.31}, {"member": "TiCl(OH)2 (X = OH, hydroxo)", "note": "CCSD(T) is unsure, since its triples move it by 0.66 eV for this value.", "ωB97M-V": 8.41, "PBE0-D3(BJ)": 8.27, "r²SCAN-D4": 7.94, "B2GP-PLYP-D3(BJ)": 8.1, "CCSD(T)": 8.2}, {"member": "TiCl(OMe)2 (X = OMe, methoxo)", "note": "CCSD(T) is unsure, since its triples move it by 0.69 eV for this value.", "ωB97M-V": 7.82, "PBE0-D3(BJ)": 7.63, "r²SCAN-D4": 7.31, "B2GP-PLYP-D3(BJ)": 7.38, "CCSD(T)": 7.53}], "agreement": {"margin": 0.05, "all methods": {"on_each_member's_sign": {"agree": 8, "disagree": 0}, "on_each_pair's_order": {"agree": 27, "disagree": 1}}, "PBE0-D3(BJ) against ωB97M-V": {"on_each_member's_sign": {"agree": 8, "disagree": 0}, "on_each_pair's_order": {"agree": 27, "disagree": 0, "too_close_to_tell": 1}, "mean_difference": -0.169, "mean_absolute_difference_as_percent_of_the_mean_size": 2.1, "mean_absolute_difference_in_changes_between_members_as_percent_of_their_mean_size": 4.1}, "r²SCAN-D4 against ωB97M-V": {"on_each_member's_sign": {"agree": 8, "disagree": 0}, "on_each_pair's_order": {"agree": 27, "disagree": 1}, "mean_difference": -0.458, "mean_absolute_difference_as_percent_of_the_mean_size": 5.6, "mean_absolute_difference_in_changes_between_members_as_percent_of_their_mean_size": 9.6}, "B2GP-PLYP-D3(BJ) against ωB97M-V": {"on_each_member's_sign": {"agree": 8, "disagree": 0}, "on_each_pair's_order": {"agree": 27, "disagree": 1}, "mean_difference": -0.409, "mean_absolute_difference_as_percent_of_the_mean_size": 5.0, "mean_absolute_difference_in_changes_between_members_as_percent_of_their_mean_size": 15.9}, "CCSD(T) against ωB97M-V": {"on_each_member's_sign": {"agree": 6, "disagree": 0}, "on_each_pair's_order": {"agree": 14, "disagree": 1}, "mean_difference": -0.265, "mean_absolute_difference_as_percent_of_the_mean_size": 3.1, "mean_absolute_difference_in_changes_between_members_as_percent_of_their_mean_size": 11.8}}}, {"quantity": "the adiabatic ionisation energy, in eV", "methods_and_checks": ["Single points in PySCF, in a triple-zeta basis with diffuse functions (quadruple zeta for CCSD(T)), on ωB97X-D3(BJ) structures, with a shared spin–orbit shift and, unless the value is vertical, zero-point energy. A member may never have been made. Each ion has the lowest form that any start reached. Other isomers weren't searched for, and may lie lower. The check that follows covers only the members that are marked as within it. On 23 measured adiabatic ionisation energies of transition metals' compounds (small oxides, carbonyls, Cp compounds and three monofluorides), ωB97M-V is off by a mean of 0.22 eV (2.9%), which passes the limit of 5% that was set beforehand, as do its trends."], "members": [{"member": "TiCp2Cl (X = Cp)", "ωB97M-V": 6.9, "PBE0-D3(BJ)": 6.76, "r²SCAN-D4": 6.65, "B2GP-PLYP-D3(BJ)": 6.41}, {"member": "TiH2Cl (X = H)", "note": "TiH2Cl⁺ has 1 new H–H contact at a bonding distance (0.77 Å). So this value isn't comparable with an intact ion's.", "ωB97M-V": 7.41, "PBE0-D3(BJ)": 7.38, "r²SCAN-D4": 7.51, "B2GP-PLYP-D3(BJ)": 7.37, "CCSD(T)": 7.6}, {"member": "TiF2Cl (X = F)", "note": "CCSD(T) is unsure, since its triples move it by 0.60 eV for this value.", "ωB97M-V": 9.39, "PBE0-D3(BJ)": 9.25, "r²SCAN-D4": 8.92, "B2GP-PLYP-D3(BJ)": 9.19, "CCSD(T)": 9.25}, {"member": "TiClBr2 (X = Br)", "note": "ωB97M-V is 0.41 eV from CCSD(T) for this value, so the main value is unsure. CCSD(T) is unsure, since its triples move it by 0.80 eV for this value.", "ωB97M-V": 9.02, "PBE0-D3(BJ)": 8.78, "r²SCAN-D4": 8.47, "B2GP-PLYP-D3(BJ)": 8.45, "CCSD(T)": 8.61}, {"member": "TiCl(NH2)2 (X = NH2, amido)", "ωB97M-V": 7.37, "PBE0-D3(BJ)": 7.23, "r²SCAN-D4": 7.0, "B2GP-PLYP-D3(BJ)": 7.08, "CCSD(T)": 7.17}, {"member": "TiCl(NMe2)2 (X = NMe2, dimethylamido)", "ωB97M-V": 6.67, "PBE0-D3(BJ)": 6.51, "r²SCAN-D4": 6.29, "B2GP-PLYP-D3(BJ)": 6.21}, {"member": "TiCl(OH)2 (X = OH, hydroxo)", "ωB97M-V": 8.09, "PBE0-D3(BJ)": 7.94, "r²SCAN-D4": 7.69, "B2GP-PLYP-D3(BJ)": 7.85, "CCSD(T)": 7.93}, {"member": "TiCl(OMe)2 (X = OMe, methoxo)", "ωB97M-V": 7.52, "PBE0-D3(BJ)": 7.36, "r²SCAN-D4": 7.09, "B2GP-PLYP-D3(BJ)": 7.16, "CCSD(T)": 7.27}], "agreement": {"margin": 0.05, "all methods": {"on_each_member's_sign": {"agree": 8, "disagree": 0}, "on_each_pair's_order": {"agree": 26, "disagree": 1, "too_close_to_tell": 1}}, "PBE0-D3(BJ) against ωB97M-V": {"on_each_member's_sign": {"agree": 8, "disagree": 0}, "on_each_pair's_order": {"agree": 26, "disagree": 0, "too_close_to_tell": 2}, "mean_difference": -0.145, "mean_absolute_difference_as_percent_of_the_mean_size": 1.9, "mean_absolute_difference_in_changes_between_members_as_percent_of_their_mean_size": 5.1}, "r²SCAN-D4 against ωB97M-V": {"on_each_member's_sign": {"agree": 8, "disagree": 0}, "on_each_pair's_order": {"agree": 26, "disagree": 1, "too_close_to_tell": 1}, "mean_difference": -0.344, "mean_absolute_difference_as_percent_of_the_mean_size": 4.7, "mean_absolute_difference_in_changes_between_members_as_percent_of_their_mean_size": 18.3}, "B2GP-PLYP-D3(BJ) against ωB97M-V": {"on_each_member's_sign": {"agree": 8, "disagree": 0}, "on_each_pair's_order": {"agree": 26, "disagree": 1, "too_close_to_tell": 1}, "mean_difference": -0.331, "mean_absolute_difference_as_percent_of_the_mean_size": 4.2, "mean_absolute_difference_in_changes_between_members_as_percent_of_their_mean_size": 18.5}, "CCSD(T) against ωB97M-V": {"on_each_member's_sign": {"agree": 6, "disagree": 0}, "on_each_pair's_order": {"agree": 13, "disagree": 1, "too_close_to_tell": 1}, "mean_difference": -0.162, "mean_absolute_difference_as_percent_of_the_mean_size": 2.8, "mean_absolute_difference_in_changes_between_members_as_percent_of_their_mean_size": 21.7}}}, {"quantity": "the adiabatic electron affinity, in eV", "methods_and_checks": ["Single points in PySCF, in a triple-zeta basis with diffuse functions (quadruple zeta for CCSD(T)), on ωB97X-D3(BJ) structures, with a shared spin–orbit shift and, unless the value is vertical, zero-point energy. A member may never have been made. Each ion has the lowest form that any start reached. Other isomers weren't searched for, and may lie lower. The check that follows covers only the members that are marked as within it. On 36 measured adiabatic electron affinities of transition metals' compounds (mostly oxides and carbonyls, with only two halides), ωB97M-V is off by a mean of 0.20 eV (9.8%), which passes the limit of 12% that was set beforehand, as do its trends."], "members": [{"member": "TiCp2Cl (X = Cp)", "ωB97M-V": 0.85, "PBE0-D3(BJ)": 0.77, "r²SCAN-D4": 0.76, "B2GP-PLYP-D3(BJ)": 0.6}, {"member": "TiH2Cl (X = H)", "ωB97M-V": 1.61, "PBE0-D3(BJ)": 1.56, "r²SCAN-D4": 1.49, "B2GP-PLYP-D3(BJ)": 1.47, "CCSD(T)": 1.46}, {"member": "TiF2Cl (X = F)", "note": "The singlet of TiF2Cl⁻ lies too close to its triplet to be sure of its spin.", "ωB97M-V": 1.45, "PBE0-D3(BJ)": 1.41, "r²SCAN-D4": 1.24, "B2GP-PLYP-D3(BJ)": 1.38, "CCSD(T)": 1.33}, {"member": "TiClBr2 (X = Br)", "ωB97M-V": 2.37, "PBE0-D3(BJ)": 2.2, "r²SCAN-D4": 1.99, "B2GP-PLYP-D3(BJ)": 2.14, "CCSD(T)": 2.13}, {"member": "TiCl(NH2)2 (X = NH2, amido)", "note": "The singlet of TiCl(NH2)2⁻ lies too close to its triplet to be sure of its spin.", "ωB97M-V": 0.57, "PBE0-D3(BJ)": 0.52, "r²SCAN-D4": 0.41, "B2GP-PLYP-D3(BJ)": 0.48, "CCSD(T)": 0.48}, {"member": "TiCl(NMe2)2 (X = NMe2, dimethylamido)", "note": "The singlet of TiCl(NMe2)2⁻ lies too close to its triplet to be sure of its spin.", "ωB97M-V": 0.62, "PBE0-D3(BJ)": 0.58, "r²SCAN-D4": 0.47, "B2GP-PLYP-D3(BJ)": 0.45}, {"member": "TiCl(OH)2 (X = OH, hydroxo)", "note": "The singlet of TiCl(OH)2⁻ lies too close to its triplet to be sure of its spin.", "ωB97M-V": 0.67, "PBE0-D3(BJ)": 0.66, "r²SCAN-D4": 0.55, "B2GP-PLYP-D3(BJ)": 0.58, "CCSD(T)": 0.55}, {"member": "TiCl(OMe)2 (X = OMe, methoxo)", "note": "The methods disagree on the spin of TiCl(OMe)2⁻: in CCSD(T) the singlet, at the neutral's structure, is 0.08 eV below the relaxed triplet that is given, in electronic energy. The singlet of TiCl(OMe)2⁻ lies too close to its triplet to be sure of its spin.", "ωB97M-V": 0.62, "PBE0-D3(BJ)": 0.58, "r²SCAN-D4": 0.45, "B2GP-PLYP-D3(BJ)": 0.46}]}, {"quantity": "the peak of the total cross section for ionisation by electrons, in Å²", "methods_and_checks": ["The binary-encounter-Bethe (BEB) model, on PySCF's Hartree–Fock orbitals with its threshold moved to DFT's ionisation energy, or on G₀W₀'s levels from ωB97X-D3(BJ). Both have core potentials beyond Ne. On 1 measured peak cross section of a transition metal's compound, BEB on Hartree–Fock's levels is off by 0.30 Å² (2.0%), but that is too few to judge."], "members": [{"member": "TiCp2Cl (X = Cp)", "BEB on Hartree–Fock's levels": 27.8, "BEB on G₀W₀'s levels": 31.7}, {"member": "TiH2Cl (X = H)", "BEB on Hartree–Fock's levels": 7.62, "BEB on G₀W₀'s levels": 8.25}, {"member": "TiF2Cl (X = F)", "BEB on Hartree–Fock's levels": 7.67, "BEB on G₀W₀'s levels": 8.91}, {"member": "TiClBr2 (X = Br)", "BEB on Hartree–Fock's levels": 13.7, "BEB on G₀W₀'s levels": 15.2}, {"member": "TiCl(NH2)2 (X = NH2, amido)", "BEB on Hartree–Fock's levels": 11.8, "BEB on G₀W₀'s levels": 13.3}, {"member": "TiCl(NMe2)2 (X = NMe2, dimethylamido)", "BEB on Hartree–Fock's levels": 21.8, "BEB on G₀W₀'s levels": 24.9}, {"member": "TiCl(OH)2 (X = OH, hydroxo)", "BEB on Hartree–Fock's levels": 9.91, "BEB on G₀W₀'s levels": 11.4}, {"member": "TiCl(OMe)2 (X = OMe, methoxo)", "BEB on Hartree–Fock's levels": 14.8, "BEB on G₀W₀'s levels": 16.9}], "agreement": {"BEB on G₀W₀'s levels against BEB on Hartree–Fock's levels": {"on_each_member's_sign": {"agree": 8, "disagree": 0}, "on_each_pair's_order": {"agree": 28, "disagree": 0}, "mean_difference": 1.93, "mean_absolute_difference_as_percent_of_the_mean_size": 13.4, "mean_absolute_difference_in_changes_between_members_as_percent_of_their_mean_size": 14.9}}}, {"quantity": "the mean static electronic polarisability, in Å³", "methods_and_checks": ["ωB97M-V without its VV10 term, in PySCF, with all electrons in x2c-TZVPPall and diffuse functions. The polarisability is the electronic part alone, from the dipole in small static fields. The check that follows covers only the members that are marked as within it. On 16 measured polarisabilities (of hydrides, halides, three metallocenes and OsO4), ωB97M-V is off by a mean of 0.31 Å³ (3.6%), which passes the limit of 6% that was set beforehand, as do its trends."], "members": [{"member": "TiCp2Cl (X = Cp)", "ωB97M-V": 21.8}, {"member": "TiH2Cl (X = H)", "ωB97M-V": 8.6}, {"member": "TiF2Cl (X = F)", "ωB97M-V": 6.83}, {"member": "TiClBr2 (X = Br)", "ωB97M-V": 13.8}, {"member": "TiCl(NH2)2 (X = NH2, amido)", "ωB97M-V": 10.5}, {"member": "TiCl(NMe2)2 (X = NMe2, dimethylamido)", "ωB97M-V": 18.6}, {"member": "TiCl(OH)2 (X = OH, hydroxo)", "ωB97M-V": 8.57}, {"member": "TiCl(OMe)2 (X = OMe, methoxo)", "ωB97M-V": 13.0}]}]}